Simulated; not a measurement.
{"formula": "Ti3Ta2B6", "space_group": "Cmmm", "property": "Bader charges", "method": {"name": "r²SCAN, with Bader's analysis of the density", "program": "our DFT code", "known_error": "In our tests on over 100 crystals, our DFT code's and VASP's mean charges of an element differed by 0.01 e in the median, and by about 0.3 e at most, in perchlorates, where our DFT code's match a calculation with all the electrons."}, "notes": ["Sites are numbered by element in the order of the structure's list, and are given only where an element's atoms differ by 0.05 e or more.", "A Bader charge is not an oxidation state: in a salt it's usually smaller, and in an alloy it also counts how the atoms share the space.", "Our own script averages the atoms' charges, and gives any maximum of the density on a bond between two like atoms of a non-metal or metalloid to those atoms.", "Electrons between the atoms, as in an electride, count as an atom's unless the density has a maximum there.", "The values leave out spin–orbit coupling."], "values": {"mean_charges_e": {"Ti": 1.45, "Ta": 0.98, "B": -1.05}, "charges_of_unlike_sites_e": {"Ti1": 1.54, "Ti2": 1.41, "B1": -1.2, "B2": -1.13, "B3": -0.82}, "mean_basin_volumes_Å3": {"Ti": 8.8, "Ta": 14.0, "B": 9.7}}, "structure": {"cell": {"a": 3.066, "b": 22.432, "c": 3.275}, "sites": [["Ti", "2a", 0, 0, 0], ["Ti", "4j", 0, 0.1951, 0.5], ["Ta", "4i", 0, 0.3849, 0], ["B", "4i", 0, 0.2718, 0], ["B", "4j", 0, 0.0815, 0.5], ["B", "4j", 0, 0.461, 0.5]], "relaxed_in": "r²SCAN", "starting_structure": "a calculated one from the Open Quantum Materials Database"}, "ground_state": {"method": "r²SCAN", "program": "our DFT code", "energy_above_hull_meV_per_atom": 11, "magnetic_order": "none"}, "notes_on_the_results": {"notes": ["The remaining notes are on the crystal's structure and ground state.", "Another structure of this formula, one from OQMD in space group Cmmm too but with its atoms arranged differently, lies 9 meV per atom below the crystal."]}, "run_times": {"this_property": ["Our DFT code, r²SCAN single point with Bader charges (11 atoms, 960 k-points): 20 s on 16 vCPUs (Intel Xeon)."]}}